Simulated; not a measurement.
{"formula": "YPtAs", "space_group": "P6_3/mmc", "property": "phonon spectrum", "method": {"name": "harmonic phonons by finite displacements in r²SCAN", "program": "The DFT code for the forces and phonopy 4.13 for the interpolation, with our own scripts for the force constants and sums", "known_error": "In our tests on crystals that r²SCAN makes metals without moments, the entropy at 298 K was typically 2% from the measured one and at worst 13% too low (13 crystals), the highest optical frequency at Γ, without any longitudinal shift, typically 4% and at worst 14% (14), and the zone's boundary wasn't tested."}, "notes": ["The force constants are from frozen waves at 8 distinct wavevectors, on a superlattice that is at least 14 Å across. The softest waves were calculated again with more k-points.", "The electrons are smeared by 0.15 eV, which weakens any anomaly that comes from the Fermi surface.", "The sums over the modes are given whether or not the crystal survives to each temperature, and leave out anharmonicity, thermal expansion and the electrons' part.", "The k-points can move a metal's low modes far: in our tests a denser mesh raised one by half in one metal, and made a large imaginary one real in another.", "An instability that the Fermi surface causes between the calculated wavevectors could be missed, as could a weak one to a uniform strain.", "The Debye temperature is that of a Debye spectrum with the same mean frequency, and can lie far from the usual one, which rests on the sound waves.", "The dispersion's lines are in the reciprocal axes of the conventional cell, and run from Γ up to the wave that doubles the primitive cell. A point with * is interpolated, which is least sure for the lowest branches, and can make a real mode imaginary.", "The values leave out spin–orbit coupling."], "structure": {"cell": {"a": 4.268, "c": 15.354}, "sites": [["Y", "2a", 0, 0, 0], ["Y", "2b", 0, 0, 0.25], ["Pt", "4f", "1/3", "2/3", 0.1346], ["As", "4f", "1/3", "2/3", 0.6172]], "relaxed_in": "r²SCAN", "starting_structure": "a calculated one from the Materials Project"}, "values": {"has_imaginary_modes": false, "highest_frequency_cm-1": 252, "optical_frequencies_at_gamma_cm-1": [42, 42, 47, 47, 55, 65, 65, 69, 71, 95, 105, 105, 105, 106, 106, 107, 118, 118, 119, 119, 135, 147, 164, 177, 178, 209, 209, 214, 214, 214, 214, 217, 217], "frequencies_at_zone_boundary_cm-1": {"A": [23, 23, 23, 23, 39, 39, 59, 59, 59, 59, 62, 62, 98, 98, 105, 105, 105, 105, 119, 119, 119, 119, 125, 125, 155, 155, 178, 178, 211, 211, 211, 211, 216, 216, 216, 216], "M": [38, 50, 61, 62, 65, 65, 67, 68, 87, 91, 94, 103, 103, 105, 110, 113, 117, 119, 119, 120, 129, 130, 134, 136, 142, 147, 149, 154, 233, 235, 235, 238, 239, 240, 241, 242], "L": [41, 41, 62, 62, 65, 65, 67, 67, 88, 88, 99, 99, 104, 104, 112, 112, 118, 118, 122, 122, 124, 124, 138, 138, 144, 144, 152, 152, 233, 233, 236, 236, 241, 241, 241, 241]}, "dispersion_cm-1": {"(ζ, 0, 0)": {"ζ = 0": [0, 0, 0, 42, 42, 47, 47, 55, 65, 65, 69, 71, 95, 105, 105, 105, 106, 106, 107, 118, 118, 119, 119, 135, 147, 164, 177, 178, 209, 209, 214, 214, 214, 214, 217, 217], "ζ = 1/4*": [45, 46, 48, 56, 57, 58, 60, 65, 79, 80, 90, 93, 95, 101, 106, 106, 107, 119, 120, 122, 128, 131, 136, 138, 144, 153, 156, 160, 223, 223, 225, 228, 229, 229, 231, 231], "ζ = 1/2": [38, 50, 61, 62, 65, 65, 67, 68, 87, 91, 94, 103, 103, 105, 110, 113, 117, 119, 119, 120, 129, 130, 134, 136, 142, 147, 149, 154, 233, 235, 235, 238, 239, 240, 241, 242]}, "(ζ, ζ, 0)": {"ζ = 0": [0, 0, 0, 42, 42, 47, 47, 55, 65, 65, 69, 71, 95, 105, 105, 105, 106, 106, 107, 118, 118, 119, 119, 135, 147, 164, 177, 178, 209, 209, 214, 214, 214, 214, 217, 217], "ζ = 1/3": [42, 42, 68, 68, 74, 76, 80, 85, 88, 88, 96, 96, 108, 108, 111, 119, 119, 124, 124, 127, 127, 131, 133, 137, 137, 144, 149, 149, 224, 224, 228, 228, 247, 247, 251, 252], "ζ = 1/2": [38, 50, 61, 62, 65, 65, 67, 68, 87, 91, 94, 103, 103, 105, 110, 113, 117, 119, 119, 120, 129, 130, 134, 136, 142, 147, 149, 154, 233, 235, 235, 238, 239, 240, 241, 242]}, "(0, 0, ζ)": {"ζ = 0": [0, 0, 0, 42, 42, 47, 47, 55, 65, 65, 69, 71, 95, 105, 105, 105, 106, 106, 107, 118, 118, 119, 119, 135, 147, 164, 177, 178, 209, 209, 214, 214, 214, 214, 217, 217], "ζ = 1/4*": [12, 12, 20, 34, 34, 51, 53, 53, 64, 64, 65, 67, 96, 100, 105, 105, 106, 106, 116, 118, 118, 119, 119, 133, 150, 161, 177, 178, 210, 210, 212, 212, 216, 216, 217, 217], "ζ = 1/2": [23, 23, 23, 23, 39, 39, 59, 59, 59, 59, 62, 62, 98, 98, 105, 105, 105, 105, 119, 119, 119, 119, 125, 125, 155, 155, 178, 178, 211, 211, 211, 211, 216, 216, 216, 216]}}, "density_of_states": {"bin_width_cm-1": 20, "percent_of_modes": [0, 1, 9, 13, 11, 17, 14, 11, 1, 0, 2, 15, 5]}, "mean_frequency_cm-1": 130, "mean_frequency_by_element_cm-1": {"Y": 124, "Pt": 91, "As": 176}, "debye_temperature_of_the_mean_frequency_K": 250, "widest_gap_cm-1": 31, "branch_groups": [{"branches": 28, "range_cm-1": [0, 178], "kinetic_energy_percent": {"Y": 42, "Pt": 39, "As": 19}}, {"branches": 8, "range_cm-1": [209, 252], "kinetic_energy_percent": {"As": 84, "Pt": 12}}], "zero_point_energy_meV_per_atom": 24.3, "vibrational_free_energy_meV_per_atom": {"50 K": 23, "100 K": 18, "200 K": -7, "298 K": -43, "600 K": -198, "1000 K": -463}, "vibrational_entropy_J_per_K_mol_atoms": {"50 K": 5.9, "100 K": 16.1, "200 K": 30.6, "298 K": 40.0, "600 K": 57.1, "1000 K": 69.7}, "isochoric_heat_capacity_J_per_K_mol_atoms": {"50 K": 10.5, "100 K": 18.5, "200 K": 22.9, "298 K": 24.0, "600 K": 24.7, "1000 K": 24.9}, "isochoric_specific_heat_at_298_K_J_per_g_K": 0.2, "mean_on_site_force_constant_N_per_m": {"Y": 86, "Pt": 124, "As": 156}, "rms_displacement_along_one_axis_at_298_K_Å": {"Y": 0.088, "Pt": 0.092, "As": 0.082}, "rms_displacement_along_one_axis_at_0_K_Å": {"Y": 0.041, "Pt": 0.035, "As": 0.04}, "rms_displacement_by_axis_at_298_K_Å": {"Y": {"c": 0.08, "perpendicular to c": 0.091}, "Pt": {"c": 0.112, "perpendicular to c": 0.079}, "As": {"c": 0.098, "perpendicular to c": 0.074}}}, "ground_state": {"method": "r²SCAN", "program": "dft", "energy_above_hull_meV_per_atom": 0, "magnetic_order": "none"}, "notes_on_the_results": {"notes": ["The zone's boundary is listed only where a wave doubles the cell. The softest mode there has 56% of its kinetic energy on Pt, 23% on Y and 21% on As, and moves the atoms mostly perpendicular to c."]}, "run_times": {"this_property": ["r²SCAN single point (12 atoms, 576 k-points): 28 s on 4 vCPUs (AMD EPYC).", "r²SCAN single point, 44 runs: from 17 s (12 atoms, 1,800 k-points) to 6.1 min (72 atoms, 96 k-points) on 16 vCPUs, summing to 2.1 h.", "phonopy, phonon spectrum and thermal properties from given force constants (12 atoms): 2 s on 4 vCPUs (AMD EPYC).", "phonopy, phonon density of states from given force constants (12 atoms): 2 s on 4 vCPUs (AMD EPYC).", "phonopy, phonon dispersion from given force constants (12 atoms): 2 s on 4 vCPUs (AMD EPYC).", "Together these used 33 vCPU-hours."]}}